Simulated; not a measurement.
{"formula": "Ca3Ag2Zn2Sb4", "space_group": "P-3m1", "property": "orbital make-up of the electronic states", "method": {"name": "r²SCAN+rVV10, with Löwdin's projections of the states", "program": "our DFT code", "known_error": "In our tests on 61 crystals, our DFT code and VASP agreed within 0.05 eV on a centre and 1 point on a share nine times in ten, but another choice of orbitals often changes a share by 10 to 60% of itself, and typically moves a centre by 0.1 eV, or by 0.3 for an early metal's d and 0.7 for a metal's p."}, "notes": ["Our DFT code projects the states on free atoms' orbitals, made orthogonal by Löwdin's method, and our own script averages over energy, so counts and shares are approximate.", "A shell's centre is the mean energy of the middle 80% of its filled states, over all its element's atoms, and its marks are the means around their 10% and 90% points. Its count includes its share of the bonds, so a formally empty shell has one too.", "In our tests against measurement (in arXiv:1505.05245 and arXiv:2007.11150), r²SCAN put the d states of Zn and Cd 1.6 to 3.2 eV too high.", "Energies are from the Fermi level, and states are counted down to −12 eV, or −17 for Zn 3d, Sb 5s and Sb 5p. A shell may have gaps between its marks, so its centre is a mean and needn't be a level. Weight in a distant band can pull a mark far out, and the centre too.", "Densities of states are of both spins, and are converged to about 5%, except beside narrow peaks and in dips. Those at the Fermi level are averaged over about 0.1 eV, so beside a steep edge they take in its tail.", "The empty d shell of Ca is projected on for the shares, and not for the counts.", "The d shell of Ca is wide enough to take in part of the neighbours' states, so its weight at the Fermi level can be too high.", "These states are calculated without spin–orbit coupling, which would split Sb 5p."], "caution": "Some of these results are doubtful; see the notes after them.", "structure": {"cell": {"a": 4.604, "c": 15.233}, "sites": [["Ca", "1a", 0, 0, 0], ["Ca", "2c", 0, 0, 0.2659], ["Ag", "2d", "1/3", "2/3", 0.144], ["Zn", "2d", "1/3", "2/3", 0.5674], ["Sb", "2d", "1/3", "2/3", 0.3866], ["Sb", "2d", "1/3", "2/3", 0.8711]], "relaxed_in": "r²SCAN+rVV10", "starting_structure": "a calculated one, made by putting other elements into a structure from the Materials Project or the Crystallography Open Database and relaxing it with the learned potential PET-OMat"}, "values": {"filled_shells": {"Ag 4d": {"electrons_per_atom": 9.9, "centre_eV": -5.57, "lower_mark_eV": -6.2, "upper_mark_eV": -4.4}, "Zn 3d": {"electrons_per_atom": 10.0, "centre_eV": -8.01, "lower_mark_eV": -8.1, "upper_mark_eV": -7.8}, "Sb 5s": {"electrons_per_atom": 1.8, "centre_eV": -9.94, "lower_mark_eV": -10.7, "upper_mark_eV": -5.7}, "Sb 5p": {"electrons_per_atom": 4.7, "centre_eV": -2.91, "lower_mark_eV": -5.7, "upper_mark_eV": -1.3}}, "states_at_the_fermi_level_per_eV_per_atom": 0.068, "mean_states_per_eV_per_atom_in_ranges_from_the_fermi_level": {"−1.5 to 0 eV": 0.26, "−0.3 to 0 eV": 0.03, "0 to 0.3 eV": 0.12, "0 to 1.5 eV": 0.31}, "shares_at_the_fermi_level_percent": {"Sb 5p": 35, "Ca 3d": 19, "Ag 4d": 4, "Sb 5s": 2, "the rest": 40}, "states_at_the_fermi_level_per_eV_per_atom_of_its_element": {"Ca 3d": 0.049, "Ag 4d": 0.015, "Zn 3d": 0.001, "Sb 5s": 0.004, "Sb 5p": 0.065}}, "ground_state": {"method": "r²SCAN+rVV10", "program": "our DFT code", "energy_above_hull_meV_per_atom": 29, "magnetic_order": "none"}, "notes_on_the_results": {"notes": ["Within 1.5 eV of the Fermi level the density of states, per eV and atom and averaged over about 0.1 eV, is highest (0.92) at −1.40 eV. It stays above half of that from −2.93 to −1.23 eV, which reaches beyond those 1.5 eV. Within 1.5 eV of the Fermi level it is lowest (0.027) at −0.10 eV.", "The rest of the states lies in shells that aren't named, such as most elements' outer s, or in no orbital, as between the atoms. At the Fermi level it is so large that the named shells are a poor description. Most metals' empty p shells aren't projected on, so their neighbours' counts and shares take in part of that weight."]}, "run_times": {"this_property": ["Our DFT code, r²SCAN+rVV10 single point with density of states, 2 runs (11 atoms, 243 k-points, 1,445-point k-mesh for the density of states): 24 to 29 s each on 16 vCPUs (AMD EPYC).", "Of these, the runs added for the analysis of the shells (methods run: r²SCAN+rVV10) used 7.7 vCPU-minutes.", "Of these, the runs added for the analysis of the Fermi level (methods run: r²SCAN+rVV10) used 6.4 vCPU-minutes.", "A calculation may also rest on runs that weren't added for it."]}}